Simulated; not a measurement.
{"material": "amorphous SiO₂/largely crystalline HfO₂ with an oxide layer of 50% Ga and 50% Po", "family": "dipole layers between amorphous silica and largely crystalline hafnia", "design": {"dopant": "Ga", "codopant": "Po", "share": 50}, "added_cations_1e14_per_cm2": {"Ga": 3.63, "Po": 3.63}, "method": "Learned potentials made this structure. NEP89 quenched the two films, and PET-MAD relaxed them, and then, with every mass set to 25 u, melted the middle of the stack at 5000 K, held it at 3200 K for 4.5 ps, cooled it to 1400 K in 9 ps and then to 100 K, and relaxed it. r²SCAN in our DFT code at 500 eV (PAW, Γ point, dipole correction) then relaxed it for up to 12 steps, towards 0.12 eV/Å. Atoms tagged 0 stayed where the potentials put them, and those tagged 2 moved as one body. The undoped stacks' and crystalline oxides' values were calculated beforehand in our DFT code, with the same PAW files. A threshold shift is the vacuum step of a blank, which is the same stack with a layer of HfO₂, less this stack's.", "check_against_measurements": {"summary": "This method missed its check against measured shifts twice. At first, against the stack with no layer, only three of La, Al, Y, Mg and Sc had the right sign, where four were asked. The blank was brought in after that, and Ti, Ta, Sr and three lanthanides were tried, the last with Y standing in for them in the melt. Differences between layers were then 0.32 V off (root mean square), where 0.25 was allowed and predicting no change gives 0.44. Against the blank, ten of the 11 shifts were too negative, and two of the three measured as positive weren't reproduced. The most negative shift was about twice the largest reported for it, and for the four new elements with negative measured shifts, differences were no better than predicting none. So the check supports a large change's direction, and not its size. Most measured doses are unknown, and two values are inferred from abstracts. The other elements, and the gap, thickness and energy, are unchecked.", "properties": {"threshold shift": {"bar": "missed, with differences between layers 0.32 V off, where 0.25 was allowed and predicting no change gives 0.44, and two of three measured positive shifts not reproduced", "least_change_taken_as_resolved": "0.75 V"}}}, "limits": "There is no silicon channel, gate metal or fixed charge, and the layer was put at the interface by hand. The potentials have no explicit long-range electrostatics. PET-MAD's energies favour large dipoles more than r²SCAN's do, so it probably exaggerates differences between layers. The slab's free faces can set its gap. The melt's height is fixed by an assumed volume for each oxide, which the added thickness mostly repeats.", "zero_of_the_shifts": "The blank only adds HfO₂ to HfO₂, which should shift nothing, yet its vacuum step lies 0.26 ± 0.05 V from that of the stack with no layer, for an unknown cause. So the zero of these shifts is unsure by about that much, and those from the blank were mostly more negative than the measured ones.", "cells": 127, "threshold_shift_V": {"mean": -0.516, "standard_error": 0.066}, "added_thickness_angstrom": {"mean": 2.621, "standard_error": 0.023}, "slab_gap_r2SCAN_plus_HSE06_opening_eV": {"mean": 4.015, "standard_error": 0.053}, "energy_per_cation_from_crystalline_oxide_eV": {"mean": 0.106, "standard_error": 0.029}, "single_cells_shifts_V": [0.34, -1.03, -0.16, -1.06, -0.35, 0.11, -0.2, -1.84, -0.49, -1.29, -0.66, -0.75, -0.78, -0.21, -0.07, -1.02, -2.22, -0.55, -0.59, -0.55, -0.61, -0.12, 0.62, -0.44, -1.19, 0.19, -0.59, -2.34, -0.92, -0.35, -0.12, -0.89, -1.75, -0.08, -0.54, -2.31, -1.17, 0.14, -1.01, -0.56, 0.22, 1.11, 1.17, -0.98, -1.32, -0.83, -2.25, -0.03, -0.51, 0.02, 0.42, 0.46, -0.39, -0.05, -0.03, -1.51, -0.18, -0.59, -0.99, -0.05, 0.29, -1.53, 0.59, 0.21, -0.25, -1.14, -0.7, -1.26, -0.7, 1.06, -0.64, 0.93, -0.34, 0.06, -0.38, -1.32, -0.67, -0.2, -1.26, -0.61, -0.72, 0.67, -0.54, -0.28, -2.11, -0.01, -0.55, -0.32, -0.25, -1.46, 0.56, -0.85, -0.21, 0.13, 0.28, 0.07, -1.68, -0.8, -0.63, -1.8, -0.16, -0.77, -0.2, -1.32, -0.72, 0.28, -0.06, 0.22, -0.87, -1.09, -0.63, -1.42, -0.9, 0.09, -0.81, -0.67, -0.62, 0.54, -0.99, 0.16, -0.55, -0.35, 0.06, -2.91, 0.18, 0.35, -0.22], "report": "Means over 127 cells, each ± its standard error. Learned potentials melted, quenched and relaxed them, and r²SCAN relaxed their middles further.\nLeft out: 1 because the gap was under 0.2 eV.\nThreshold shift from the blank: −0.52 ± 0.07 V. Single cells scatter by 0.75 V, with quartiles of −0.91, −0.54 and −0.03 V.\nThat is a dipole of −0.19 ± 0.02 D for each added cation, counted positive where the hafnia's side is positive.\nFrom the stack with no layer, the shift would be −0.25 ± 0.07 V. The check against measurements didn't settle which zero is better.\nFormal ionic charges on the same atoms, with no electronic screening, would give −4.72 ± 0.43 V from the blank.\nIn 4 of the cells, HSE06 at fixed atoms moves the shift by −0.04 ± 0.01 V. That isn't included.\nNo measured shift was compared for Ga.\nNo measured shift was compared for Po.\nGa: effective coordination number 4.2, with Ga–O bonds of 1.88 Å. Of its oxygens, 31% also bind Si and 60% Hf. Its depths have a standard deviation of 2.2 Å.\nPo: effective coordination number 3.7, with Po–O bonds of 2.08 Å. Of its oxygens, 32% also bind Si and 55% Hf. Its depths have a standard deviation of 2.0 Å.\nAgainst the stack with no layer, Si–O–Si bridges change by −2.1 ± 0.2 a cell, and oxygens on just one Si by +4.4 ± 0.4. Against the blank, whose HfO₂ itself opens about two bridges, they change by −0.0 ± 0.2 and +0.3 ± 0.4.\nThickness added to the stack with no layer: +2.62 ± 0.02 Å. The melt was held 2.55 Å taller, by an assumed 35.2 Å³ for each added cation with its oxygen, so this thickness mostly repeats an input.\nGap of the whole slab: 4.02 ± 0.05 eV, against 5.09 in the blank. It is r²SCAN's mean of 3.00 eV, plus the 1.01 eV that HSE06 adds in 4 of the cells.\nIn r²SCAN the highest filled state lies 94% on O, with 39% in the two unmelted outer layers. In r²SCAN the lowest empty state lies 47% on O, 46% on Po, with 1% in the two unmelted outer layers. A state's shares are as our DFT code divides it among the atoms, and another division would give other shares.\nEnergy to take in a cation from Ga₂O₃ (space group 12, relaxed in r²SCAN in VASP) and PoO₂ (space group 225, relaxed in r²SCAN in VASP): +0.11 ± 0.03 eV. It includes what the fast quench leaves in the glass.\nr²SCAN's root mean square force on the melted atoms was 0.35 eV/Å before it relaxed them. The largest force left in a cell has a median of 0.10 eV/Å, and is at most 1.93.", "run_times": ["melt and quench of 2 cells with the learned potential PET-MAD, 64 runs (166 atoms): 2,006 to 6,921 s each on 4 vCPUs (AMD EPYC, Intel Xeon).", "r²SCAN relaxation in our DFT code, 128 runs (166 atoms): 451 to 1,874 s each on 16 vCPUs (AMD EPYC, Intel Xeon).", "HSE06 single point in our DFT code, 4 runs (166 atoms): 658 to 1,834 s each on 16 vCPUs (AMD EPYC, Intel Xeon)."]}